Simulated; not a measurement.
{"formula": "FeTi4(PO4)6", "space_group": "P-1", "property": "orbital make-up of the electronic states", "method": {"name": "r²SCAN+U (U = 2.5 eV on Fe and 1.4 eV on Ti), with Löwdin's projections of the states", "program": "our DFT code", "known_error": "In our tests on eleven compounds of Cr to Ni, VASP's U, which acts on other orbitals than our DFT code's, gave the d states 1 to 9 points more of the valence edge, in one made the lowest empty state another band's, and moved the d states' centre up by up to 0.4 eV and the anion's p down by up to 0.6 in the five where those were compared, while another choice of orbitals often changes a share by 10 to 60% of itself."}, "notes": ["Our DFT code projects the states on free atoms' orbitals, made orthogonal by Löwdin's method, and our own script averages over energy, so counts and shares are approximate.", "A shell's centre is the mean energy of the middle 80% of its filled states, over all its element's atoms, and its marks are the means around their 10% and 90% points. Its count includes its share of the bonds, so a formally empty shell has one too.", "What a shell has below the lowest energy that is counted, as in the 2s bands of N, O and F, is left out, so its count can be short.", "Energies are from the valence-band top, and states are counted down to −12 eV. A shell may have gaps between its marks, so its centre is a mean and needn't be a level. Weight in a distant band can pull a mark far out, and the centre too.", "The U lowers the filled states of the shell that it acts on and raises the empty ones, so these figures depend on its size.", "The shares of the highest filled and the lowest empty state are means over any states that are degenerate with them. Those within 0.3 eV can differ, since a flatter band nearby can outweigh that state.", "The rest of the states lies in shells that aren't named, such as most elements' outer s, or in no orbital, as between the atoms. Most metals' empty p shells aren't projected on, so their neighbours' counts and shares take in part of that weight.", "The remaining notes are on the crystal's structure and ground state.", "The crystal's structure is within 0.1 Å of space group R-3.", "In our tests on oxides, the gap in r²SCAN with a U missed measured ones by 0.5 eV on average, and was about as often too wide as too narrow.", "r²SCAN+U can choose the wrong magnetic order, or give one to a crystal that really has none.", "With a U, an order of the d orbitals can distort a crystal far more than it really does."], "caution": "The crystal's structure or ground state is in some doubt; see the notes after the results.", "values": {"filled_shells": {"Fe 3d": {"electrons_per_atom": 6.1, "centre_eV": -3.29, "lower_mark_eV": -5.7, "upper_mark_eV": -0.2}, "Ti 3d": {"electrons_per_atom": 1.9, "centre_eV": -4.8, "lower_mark_eV": -8.0, "upper_mark_eV": -2.1}, "P 3p": {"electrons_per_atom": 1.0, "centre_eV": -6.09, "lower_mark_eV": -7.2, "upper_mark_eV": -3.2}, "O 2p": {"electrons_per_atom": 5.0, "centre_eV": -3.81, "lower_mark_eV": -7.4, "upper_mark_eV": -1.4}}, "shares_within_0.3_eV_of_the_valence_band_top_percent": {"Fe 3d": 91, "O 2p": 6, "Ti 3d": 1, "the rest": 2}, "shares_within_0.3_eV_of_the_conduction_band_bottom_percent": {"Ti 3d": 82, "O 2p": 11, "P 3p": 2, "Fe 3d": 1, "the rest": 4}, "shares_of_the_highest_filled_state_percent": {"Fe 3d": 90, "O 2p": 7, "Ti 3d": 1, "the rest": 2}, "shares_of_the_lowest_empty_state_percent": {"Ti 3d": 83, "O 2p": 9, "P 3p": 1, "Fe 3d": 1, "the rest": 5}, "other_spins_edge_below_the_valence_band_top_eV": 0.79, "other_spins_edge_above_the_conduction_band_bottom_eV": 0.01, "top_and_bottom_have_opposite_spins": false}, "structure": {"cell": {"a": 8.478, "b": 8.513, "c": 8.514, "alpha": 60.6, "beta": 60.71, "gamma": 60.7}, "sites": [["Fe", "1a", 0, 0, 0], ["Ti", "2i", 0.1448, 0.146, 0.1466], ["Ti", "2i", 0.3673, 0.3676, 0.3679], ["P", "2i", 0.0315, 0.7528, 0.4555], ["P", "2i", 0.2469, 0.5437, 0.9687], ["P", "2i", 0.4547, 0.0302, 0.7532], ["O", "2i", 0.0109, 0.1837, 0.3823], ["O", "2i", 0.0508, 0.9202, 0.2642], ["O", "2i", 0.0824, 0.7373, 0.9458], ["O", "2i", 0.1325, 0.301, 0.506], ["O", "2i", 0.1821, 0.383, 0.0091], ["O", "2i", 0.2219, 0.591, 0.4419], ["O", "2i", 0.2604, 0.0499, 0.9186], ["O", "2i", 0.2994, 0.5036, 0.1338], ["O", "2i", 0.3844, 0.0118, 0.1806], ["O", "2i", 0.4104, 0.5562, 0.7797], ["O", "2i", 0.4422, 0.2204, 0.5913], ["O", "2i", 0.4948, 0.867, 0.6986]], "relaxed_in": "r²SCAN+U (U = 2.5 eV on Fe and 1.4 eV on Ti)", "starting_structure": "a calculated one from the Materials Project"}, "ground_state": {"method": "r²SCAN+U", "program": "our DFT code", "energy_above_hull_meV_per_atom": 0, "magnetic_order": "ferromagnetic", "kind_of_order_is_decided_in_this_method": false}, "notes_on_the_results": {"notes": ["The remaining notes are on the crystal's structure and ground state.", "The crystal's relaxation began in space group R-3 with 35 atoms in the primitive cell, and didn't keep that symmetry.", "The magnetic order is undecided, since the lowest states are too close to rank with confidence.", "The electrons with a U may settle in several states, and this is the lowest that a search found in this cell."]}, "run_times": {"this_property": ["Our DFT code, r²SCAN+U single point with density of states (35 atoms, 4×4×4 k-mesh, 8×8×8 k-mesh for the density of states, spin-polarised): 5.6 min on 16 vCPUs (AMD EPYC)."]}}